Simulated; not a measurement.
{"formula": "HgGa2SnCl8", "space_group": "R-3m", "property": "Mössbauer parameters", "of": {"nucleus": "119Sn"}, "method": {"name": "r²SCAN+rVV10", "program": "dft", "known_error": "In our tests its isomer shifts missed 27 measured ones by 0.12 mm/s on average, and its splittings were typically a quarter off, and too large for tin(II)."}, "notes": ["The parameters are for atoms at rest. Velocities are for the γ ray of 23.87 keV. The splitting has the sign of eQVzz, for the excited level's tabulated quadrupole moment Q of −132 mb (Stone, IAEA, INDC(NDS)-0833, 2021).", "The isomer shift is against CaSnO₃ or SnO₂, from the density at the nucleus by a straight line that is fitted to the measured shifts of 27 sites. How well it ranks similar crystals hasn't been tested.", "Spin–orbit coupling is left out, which can move the gradients at and beside Hg and Sn. In our tests it moved some heavy elements' by next to nothing, and Bi's in Bi₂Se₃ by over half.", "The remaining notes are on the crystal's structure and ground state.", "The gap of a halide in r²SCAN+rVV10 is typically 25 to 35% too narrow, by our tests."], "caution": "The crystal's structure or ground state is in some doubt; see the notes after the results.", "structure": {"cell": {"a": 6.934, "c": 24.441}, "sites": [["Hg", "3a", 0, 0, 0], ["Ga", "6c", 0, 0, 0.2247], ["Sn", "3b", 0, 0, 0.5], ["Cl", "6c", 0, 0, 0.1368], ["Cl", "18h", 0.1623, 0.8377, 0.4106]], "relaxed_in": "r²SCAN+rVV10", "starting_structure": "a calculated one from the Alexandria database"}, "values": {"sites": {"Sn": {"isomer_shift_mm_per_s": 4.34, "quadrupole_splitting_mm_per_s": 0.49, "Vzz_1e21_V_per_m2": -5.87, "asymmetry": 0, "Vzz_axis": "along c"}}}, "ground_state": {"method": "r²SCAN+rVV10", "program": "dft", "energy_above_hull_meV_per_atom": 50, "magnetic_order": "none"}, "notes_on_the_results": {"notes": ["By Löwdin's projections, Sn's valence shell holds 1.97 s and 1.16 p electrons, of which the p orbital along the axis of Vzz holds 0.45 electrons, and the two across it 0.36 each on average. These counts move charge from anions to cations, so they compare only between sites with like neighbours, and to about 0.03 electron. In our tests an imbalance of under 0.2 electron followed the gradient poorly. In a few test crystals an s electron was worth about +3.6 mm/s of shift, and a p electron −0.4.", "The remaining notes are on the crystal's structure and ground state.", "The crystal's relaxation began in space group C2/m with 12 atoms in the primitive cell, and ended within 0.03 Å of the higher symmetry of space group R-3m.", "The crystal's strongest bonds, judged by their lengths, formed layers before its relaxation, and now form a three-dimensional network."]}, "run_times": {"this_property": ["r²SCAN+rVV10 single point with electric field gradients (12 atoms, 108 k-points): 12 s on 16 vCPUs (Intel Xeon).", "r²SCAN+rVV10 single point (12 atoms, 108 k-points): 8 s on 16 vCPUs (Intel Xeon).", "Together these used 5.3 vCPU-minutes."]}}